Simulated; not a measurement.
{"property": "core-level binding energies and their shifts (XPS)", "surface": "bare α-Al₂O₃(0001)", "species": "SiH3(NSi2H6) (trisilylamine), adsorbed whole. 1 of its Si is bonded to 1 O of the surface; its N is bonded to 1 Al of the surface; 1 of its H is bonded to 1 Al of the surface.", "structure_from": "r²SCAN+rVV10 in our DFT code relaxed it, after a search with a learned potential. It's the lowest structure found in which the adsorbate stays whole, but the search also met a lower product of a reaction. In that functional it lies at -2.04 eV from the clean slab and the free adsorbate.", "series": ["Core levels after adsorption of the monoaminosilanes on bare α-Al₂O₃(0001), changing the amino group", "Core levels after adsorption of SiH3(NSi2H6) on bare oxides, changing the oxide", "Core levels after adsorption of SiH3(NSi2H6) on α-Al₂O₃(0001), changing how the surface is ended"], "slab": "The slab was cut from the bulk crystal, with 4 Al–O₃–Al layers, of which the lowest is held. Its back is bare and relaxed. Here its cell has 56 Al, 84 O, 3 Si, 9 H and N in all, on 1.37 nm², which makes 0.73 of the added species per nm².", "definition": "A binding energy is the energy that takes one electron out of that atom's core shell, with the other electrons relaxed and the nuclei held, as in the main line of an X-ray photoelectron spectrum (XPS). It counts from the clean face's vacuum level, with the substrate's own lines held where they are on the clean face, as spectra are aligned in practice. A measured spectrum counts from the sample's Fermi level, and so lies several eV lower, so it's the distances between the lines here, the substrate's included, that compare with one. A shift is this line less the other, so that a positive one is a higher binding energy. Its initial-state part is the change in the depth of the shell's Kohn–Sham level without a hole, and its final-state part is the rest, which is negative where the hole is better screened. Satellites, multiplets and vibrations are left out.", "method": "Plane-wave PAW DFT in VASP 6.6.1, in r²SCAN, HSE06 and PBEsol, all on that one structure, with a cutoff of 450 eV, real-space projectors, Gaussian smearing of 0.05 eV, the Γ point, and the Coulomb kernel cut off across the vacuum. The PAW files are Al_GW, O, Si_GW, H and N_GW. Each energy is the difference of two self-consistent total energies, with and without the hole (ΔSCF). The hole is spherical and has no spin, and the rest of the core is frozen. The runs have no spin. The electron leaves the slab. Our own classical correction turns the thin slab, with a hole in every cell, into a thick solid with one hole. It treats the hole as a charge in a layered dielectric (after Komsa and Pasquarello, Phys. Rev. Lett. 110, 095505, 2013), whose permittivity is the slab's own answer to a field in r²SCAN. With a hole the bands' fillings are held, with few or no empty bands, so VASP's warnings of too few bands and of their order are expected. The energy is minimised until a step gains under 3 meV, or for at most 16 steps (twice, if those still gain over 30), in PBEsol from the ground state's orbitals, and then in each other functional from the last one's. That aims at the state which grows out of the ground state, though where the hole pulls an empty level down, electrons can drift into it. Charges are Bader's, from critic2, and count the hole's own. They're only a rough guide to a shift, since a hole makes its atom's basin swell, and the border between two atoms of one element moves easily. So a species' gain of Bader electrons overstates what the hole draws from the slab, most of all where its atom is bonded to the surface. A bond here is a distance within about 0.4 Å of the sum of two covalent radii.", "scale": "The calculation gives only differences, so each functional is made to match one measured line of each element, which no shift depends on: Si 2p3/2 at 107.1 eV in SiH4 gas (our estimate from the 107.3 eV that Ozaki et al., 2016 give for Si 2p, which we take for the doublet's centre); N 1s at 405.52 eV in NH3 gas (as given by Jana and Herbert, 2023); O 1s at 539.9 eV in H2O gas (as given by Ozaki et al., 2016); Al 2p3/2 at 72.7 eV from the Fermi level in aluminium (as given by Preobrajenski et al., 2021), with HSE06 made to match r²SCAN on AlCl3 gas instead. ", "known_errors": "Our lab check was on OH, water and small molecules on oxides, half of them on TiO₂. r²SCAN missed 14 measured shifts between two lines of one element in one sample by 0.30 eV on average, or 11% of their mean size (HSE06 by 0.31 eV and PBEsol by 0.29 eV), and by 1.1 at most, and had the right sign in 14 of the 14 of 0.2 eV or more. It missed 4 distances between lines of unlike elements by 0.34 eV on average, or 0.16% (HSE06 by 0.26 eV and PBEsol by 0.53 eV), and by 0.5 at most. That met our own marks. It had no case like this one, with such a species on this sort of substrate, so these values' errors may be larger. The scale of Al is set in a metallic crystal, and carries over to other materials less well. On such scales r²SCAN's binding energies of gases were off from measurements by -0.1 to +0.1 eV for Sn, -1.2 to -0.3 eV for Ti, -1.1 to -0.3 eV for Cr, +0.3 to +0.4 eV for Fe and +0.2 to +0.9 eV for Co (at most 0.3%), and no other element was tested. A distance between such a line and another element's has that error too, and shifts between like compounds should be surer. On the molecules by which we chose the PAW files, r²SCAN's shifts differed on average from those of all-electron PySCF, whose whole core relaxes, by 0.18 eV for Si (7%; 6 molecules; 0.11 eV in the final-state part alone), 0.04 eV for N (1%; 8 molecules; 0.02 eV in the final-state part alone), 0.03 eV for O (2%; 8 molecules; 0.05 eV in the final-state part alone) and 0.15 eV for Al (6%; 6 molecules; 0.09 eV in the final-state part alone). In tests on a few insulators and semiconductors, a line moved by 0.03 eV on average and 0.16 at most with the holes twice as far apart, at the same coverage (21 holes, in PBEsol); by 0.03 eV on average and 0.10 at most with a thicker slab (9 holes, in PBEsol); by 0.01 eV on average and 0.08 at most with a finer k-mesh (15 holes, in PBEsol); by 0.03 eV on average and 0.13 at most with a cutoff of 600 eV and exact projectors (9 holes, in r²SCAN). Between our thin slabs of one compound, the distance of the substrate's own lines from each other varies by up to about 0.4 eV (0.7 in SrTiO₃). No shift of a surface species from a free molecule was checked against measurements, and such a one also has the error of the face's vacuum level. The lines are for this coverage, and include the field of the species in the other cells. In three PBEsol tests outside metals, a quarter of the coverage moved a line by 0.14 to 0.37 eV, or 14 to 27% of the species' change to the vacuum level. A line also depends on its structure: bonds 0.02 Å shorter moved one molecule's Hf 4f by 0.22 eV.", "substrate": {"about": "Its own lines are of a hole on one atom near the clean slab's middle, which is only 3 Å under its outermost atoms, moved by their initial-state shifts to the mean of that element's atoms there.", "binding_energy_eV": {"Al 2p3/2": {"r²SCAN": 78.69, "HSE06": 78.57, "PBEsol": 78.47}, "O 1s": {"r²SCAN": 535.34, "HSE06": 535.24, "PBEsol": 535.46}}, "electronic_permittivity_in_the_slab's_middle_in_r²SCAN": 3.2, "change_of_the_vacuum_level_from_the_clean_face's_in_r²SCAN_eV": -0.03}, "lines": [{"line": "Si 2p3/2", "atom": "Si1", "which_is": "Si in SiH3(NSi2H6), bonded to 3 H and N, and to O of the surface", "atoms_like_it_with_itself": 1, "bond_lengths_ang": {"H": [1.48, 1.48, 1.7], "N": [2.03], "surface O": [1.71]}, "height_over_the_clean_face's_outermost_heavy_atom_ang": 1.9, "binding_energy_eV": {"r²SCAN": 107.01, "HSE06": 107.06, "PBEsol": 106.87}, "shifts": [{"from": "free SiH3(NSi2H6)'s Si bonded to 3 H and N", "eV": {"r²SCAN": -0.15, "HSE06": -0.09, "PBEsol": -0.24}, "initial-state_part_in_r²SCAN_eV": 1.04, "final-state_part_in_r²SCAN_eV": -1.19}], "in_r²SCAN": {"bader_charge_without_and_with_the_hole_e": [2.82, 2.21], "species'_gain_of_bader_electrons_with_the_hole": 0.3, "correction_for_the_hole's_images_already_included_eV": 2.47}}, {"line": "N 1s", "atom": "N2", "which_is": "N in SiH3(NSi2H6), bonded to 3 Si, and to Al of the surface", "atoms_like_it_with_itself": 1, "bond_lengths_ang": {"Si": [1.77, 1.77, 2.03], "surface Al": [1.89]}, "height_over_the_clean_face's_outermost_heavy_atom_ang": 2.3, "binding_energy_eV": {"r²SCAN": 403.13, "HSE06": 403.17, "PBEsol": 403.25}, "shifts": [{"from": "free SiH3(NSi2H6)'s N bonded to 3 Si", "eV": {"r²SCAN": -0.74, "HSE06": -0.7, "PBEsol": -0.76}, "initial-state_part_in_r²SCAN_eV": 0.36, "final-state_part_in_r²SCAN_eV": -1.1}], "in_r²SCAN": {"bader_charge_without_and_with_the_hole_e": [-2.34, -1.76], "species'_gain_of_bader_electrons_with_the_hole": 0.15, "correction_for_the_hole's_images_already_included_eV": 2.53}}, {"line": "Si 2p3/2", "atom": "Si3", "which_is": "Si in SiH3(NSi2H6), bonded to 3 H and N", "atoms_like_it_with_itself": 2, "bond_lengths_ang": {"H": [1.48, 1.48, 1.49], "N": [1.77]}, "height_over_the_clean_face's_outermost_heavy_atom_ang": 3.1, "binding_energy_eV": {"r²SCAN": 106.32, "HSE06": 106.34, "PBEsol": 106.25}, "shifts": [{"from": "free SiH3(NSi2H6)'s Si bonded to 3 H and N", "eV": {"r²SCAN": -0.84, "HSE06": -0.81, "PBEsol": -0.86}, "initial-state_part_in_r²SCAN_eV": 0.07, "final-state_part_in_r²SCAN_eV": -0.91}], "in_r²SCAN": {"bader_charge_without_and_with_the_hole_e": [2.73, 2.01], "species'_gain_of_bader_electrons_with_the_hole": 0.12, "correction_for_the_hole's_images_already_included_eV": 2.62}}, {"line": "O 1s", "atom": "O4", "which_is": "surface O bonded to 2 Al, and to Si of the species", "atoms_like_it_with_itself": 1, "bond_lengths_ang": {"Al": [1.85, 1.95], "species Si": [1.71]}, "height_over_the_clean_face's_outermost_heavy_atom_ang": 0.2, "binding_energy_eV": {"r²SCAN": 537.09, "HSE06": 537.0, "PBEsol": 537.13}, "shifts": [{"from": "the substrate's own line", "eV": {"r²SCAN": 1.75, "HSE06": 1.76, "PBEsol": 1.67}, "initial-state_part_in_r²SCAN_eV": 1.64, "final-state_part_in_r²SCAN_eV": 0.11}], "in_r²SCAN": {"bader_charge_without_and_with_the_hole_e": [-1.67, -0.97], "correction_for_the_hole's_images_already_included_eV": 2.32}}, {"line": "Al 2p3/2", "atom": "Al5", "which_is": "surface Al bonded to 3 O, and to N of the species", "atoms_like_it_with_itself": 1, "bond_lengths_ang": {"O": [1.7, 1.7, 1.85], "species N": [1.89]}, "height_over_the_clean_face's_outermost_heavy_atom_ang": 0.4, "binding_energy_eV": {"r²SCAN": 78.68, "HSE06": 78.6, "PBEsol": 78.54}, "shifts": [{"from": "the substrate's own line", "eV": {"r²SCAN": -0.01, "HSE06": 0.03, "PBEsol": 0.07}, "initial-state_part_in_r²SCAN_eV": -0.23, "final-state_part_in_r²SCAN_eV": 0.22}], "in_r²SCAN": {"bader_charge_without_and_with_the_hole_e": [2.46, 2.92], "correction_for_the_hole's_images_already_included_eV": 2.33}}, {"line": "Al 2p3/2", "atom": "Al6", "which_is": "surface Al bonded to H and 3 O", "atoms_like_it_with_itself": 1, "bond_lengths_ang": {"H": [1.7], "O": [1.72, 1.72, 1.73]}, "height_over_the_clean_face's_outermost_heavy_atom_ang": 0.3, "binding_energy_eV": {"r²SCAN": 78.28, "HSE06": 78.23, "PBEsol": 78.16}, "shifts": [{"from": "the substrate's own line", "eV": {"r²SCAN": -0.41, "HSE06": -0.34, "PBEsol": -0.32}, "initial-state_part_in_r²SCAN_eV": -0.57, "final-state_part_in_r²SCAN_eV": 0.16}], "in_r²SCAN": {"bader_charge_without_and_with_the_hole_e": [2.44, 2.81], "correction_for_the_hole's_images_already_included_eV": 2.27}}], "agreement_of_the_functionals": {"shifts_whose_sign_they_agree_on": 4, "shifts_whose_sign_they_disagree_on": 0, "other_shifts_within_0.1_eV_of_zero_in_one_or_more": 2, "their_mean_span": "0.09 eV, or 13% of the shifts' mean size"}, "clean_face's_top_atoms'_binding_energies_in_r²SCAN_eV": ["Al bonded to 3 O, 0.0 Å deep: 79.04", "O bonded to 3 Al, 0.1 Å deep: 535.48", "Al bonded to 6 O, 1.0 Å deep: 78.19", "Al bonded to 6 O, 1.3 Å deep: 78.65"], "structure": {"about": "In Å, with z along the outward normal. The atoms with lines are numbered, and the rest of the species and the slab's nearest atoms follow.", "cell_ang": [[12.576, 0.0, 0.0], [-6.288, 10.891, 0.0], [0.0, 0.0, 22.0]], "atoms": ["Si1 0.00 0.00 0.00", "N2 -1.88 0.66 0.40", "Si3 -1.92 2.25 1.18", "O4 -0.41 0.23 -1.65", "Al5 -2.16 0.78 -1.46", "Al6 2.39 -0.82 -1.59", "H -0.93 3.15 0.55", "H -1.61 2.07 2.62", "H -3.28 2.82 1.05", "Si -2.87 -0.55 1.22", "H -2.31 -0.79 2.58", "H -4.25 -0.04 1.35", "H -2.86 -1.82 0.45", "H 0.58 1.14 0.73", "H -0.30 -1.31 0.62", "H 1.60 -0.56 -0.10", "O -2.32 2.38 -2.04", "O -3.31 -0.32 -2.06", "O 3.96 -1.40 -2.02", "O 2.18 0.81 -2.10", "O 1.14 -1.87 -2.15", "Al 0.67 1.26 -2.91", "Al -0.22 -1.44 -3.32", "O 0.27 2.77 -2.02", "O -1.38 -2.25 -2.05", "O 0.89 -0.20 -4.17", "O -0.75 1.68 -4.12", "Al -3.83 2.79 -2.90", "O -4.04 -2.95 -2.03", "O -4.95 1.69 -2.01", "Al 1.57 -3.43 -2.91", "Al 5.11 -0.32 -2.87", "O -1.36 4.80 -2.01", "Al -2.93 -1.84 -2.90", "O -1.80 -0.90 -4.17", "O 3.75 0.17 -4.20", "O 2.66 -2.48 -4.21", "O 3.06 -3.84 -2.01", "O -3.57 1.36 -4.19", "O 4.74 1.22 -2.02"]}, "run_times": ["the ground state of a slab in VASP, in PBEsol and then r²SCAN and then HSE06, with its answer to a field (153 atoms): 1,723 s on 16 vCPUs (AMD EPYC).", "a core hole of a slab in VASP, in PBEsol and then r²SCAN and then HSE06, 6 runs (153 atoms): 933 to 1,348 s each on 16 vCPUs (AMD EPYC)."]}